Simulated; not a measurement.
{"formula": "CuNi3O6", "space_group": "Cmmm", "property": "relaxed structure and formation energy", "method": {"name": "r²SCAN+U (U = 2.4 eV on Ni)", "program": "dft", "known_error": "On oxides and halides with a U in our tests, it missed measured formation enthalpies by 0.03 eV per atom and volumes by 1% on average. Its competing phases and elements may have used any of our builds. Put on one zero, their energies agreed within 0.13 meV per atom in nine of ten, but about one magnetic run in fifty ended in another state."}, "notes": ["A learned potential took the relaxation's first steps, and DFT finished it. No distortion of lower symmetry was looked for, except any that an order of spins or orbitals brings, so the crystal may be unstable against one.", "The hull is built from a list of measured and predicted phases of these elements, in the same method. Most of those were relaxed by a learned potential and then loosely by DFT, which in a few left the potential's cell as it was.", "The energies of the metals with a U, and of O₂, F₂ and Cl₂, each have a shift that is fitted to measured formation enthalpies.", "The states at the Fermi level are averaged over about 0.1 eV.", "A label such as Ni1 counts that element's sites, in the structure's order.", "The formation energy is relative to fcc Cu, Ni's fitted energy and O₂'s fitted energy.", "Our list of phases has no other structure of this formula, so none was compared.", "r²SCAN binds monovalent Cu in oxides too weakly against divalent Cu and the metal, by about 0.1 eV for each Cu atom in our test against measurement. So it makes Cu₂O unstable against CuO and Cu, though the real one is stable.", "r²SCAN+U can choose the wrong magnetic order, or give one to a crystal that really has none."], "caution": "Some of these results are doubtful; see the notes after them.", "structure": {"cell": {"a": 7.229, "b": 9.322, "c": 2.81}, "sites": [["Cu", "2a", 0, 0, 0], ["Ni", "2b", 0.5, 0, 0], ["Ni", "4f", 0.25, 0.25, 0.5], ["O", "4j", 0, 0.1349, 0.5], ["O", "8p", 0.1837, 0.3695, 0]], "relaxed_in": "r²SCAN+U (U = 2.4 eV on Ni)", "before_relaxation": {"source": "a calculated one from the Open Quantum Materials Database", "space_group": "Cmmm", "cell": {"a": 7.201, "b": 9.335, "c": 2.866}, "sites": [["Cu", "2a", 0, 0, 0], ["Ni", "2b", 0.5, 0, 0], ["Ni", "4f", 0.25, 0.25, 0.5], ["O", "4j", 0, 0.1319, 0.5], ["O", "8p", 0.179, 0.3685, 0]]}}, "values": {"formation_energy_eV_per_atom": -0.779, "energy_above_hull_meV_per_atom": 146, "band_gap_eV": 0.0, "states_at_fermi_level_per_eV_per_atom": 0.29, "unenhanced_sommerfeld_coefficient_mJ_per_K2_per_mol_of_atoms": 0.69, "density_g_per_cm3": 5.88, "volume_Å3_per_atom": 9.47, "magnetic_order": "ferrimagnetic", "kind_of_order_is_decided_in_this_method": true, "net_moment_μB_per_formula_unit": 1.0, "dimensions_of_bonding": 3, "is_polar": false, "nearest_neighbours_Å": {"Ni–O": 1.8, "Cu–O": 1.89}, "neighbours": {"Cu": "8 O (4 at 1.89 and 4 at 2.59 Å) [CuO₄ square, angles 84 to 96°]", "Ni1": "4 O at 1.80 Å [NiO₄ square, angles 85 to 95°]", "Ni2": "6 O (4 at 1.86 and 2 at 2.10 Å) [NiO₆ octahedron, uneven bonds, angles 82 to 98°]", "O1": "2 Cu at 1.89 Å (96° apart) and 2 Ni at 2.10 Å", "O2": "3 Ni (1 at 1.80 and 2 at 1.86 Å) and 1 Cu at 2.59 Å"}, "shortest_distances_of_other_pairs_Å": {"Cu–Cu": 2.81, "Ni–Ni": 2.81, "Cu–Ni": 3.27}, "lowest_mixture_of_other_formulas": [{"formula": "Ni7O8", "space_group": "Fm-3m", "share_of_atoms": 0.643, "formation_energy_eV_per_atom": -1.166, "structure_is_from": "our own calculations"}, {"formula": "Cu3O4", "space_group": "P2_1/c", "share_of_atoms": 0.233, "formation_energy_eV_per_atom": -0.753, "structure_is_by_analogy": true}, {"formula": "O2", "share_of_atoms": 0.124}], "energy_above_that_mixture_meV_per_atom": 146}, "notes_on_the_results": {"notes": ["Through its 8 O, Cu shares edges with 2 Cu and 10 Ni. Through its 4 O, Ni1 shares edges with 2 Cu, and corners with 8 Ni (Ni–O–Ni 127°). Through its 6 O, Ni2 shares edges with 4 Cu and 2 Ni, and corners with 6 Ni (Ni–O–Ni 119 to 127°).", "Occupations of the d shells' natural orbitals, out of 1 for each spin, with U = 2.4 eV on Ni: Ni1, majority 0.99 × 3, 0.96, 0.45 and minority 0.97, 0.94 × 2, 0.65, 0.45; Ni2, majority 0.99 × 3, 0.92, 0.66 and minority 1.00, 0.99 × 2, 0.36, 0.24.", "The electrons with a U may settle in several states, and this is the lowest that a search found in this cell.", "Its electrons could fill whole bands, but these overlap the next by at least 0.70 eV.", "The crystal comes out as a metal with its U, which suits insulators: a U favours moments, and an order of charges or orbitals that would open a gap can be missed."]}, "run_times": {"relaxation_and_ground_state": ["The learned potential PET-OMat, first guess at the structure, which DFT may not use (10 atoms): 9 s on 4 vCPUs (Intel Xeon).", "r²SCAN+U single point, 13 runs (10 atoms): from 8 s (64 k-points, spin-polarised, light settings) to 24 s (288 k-points, spin-polarised, light settings) on 4 vCPUs (AMD EPYC), summing to 2.9 min.", "r²SCAN+U single point, 10 runs (spin-polarised): from 13 s (20 atoms, 144 k-points, light settings) to 57 s (20 atoms, 504 k-points) on 16 vCPUs, summing to 3.7 min.", "r²SCAN+U search for the lowest filling of the orbitals, 3 runs (10 atoms, 45 k-points, spin-polarised, light settings): 11 to 36 s each on 4 vCPUs (AMD EPYC), summing to 65 s.", "r²SCAN+U relaxation, 6 runs: from 14 s (10 atoms, 400 k-points, 7 steps) to 65 s (20 atoms, 504 k-points, spin-polarised, 5 steps) on 16 vCPUs (AMD EPYC), summing to 3.0 min.", "r²SCAN+U single point, 5 runs (10 atoms, 288 k-points, spin-polarised, light settings): 18 to 21 s each on 4 vCPUs (AMD EPYC), summing to 94 s.", "r²SCAN+U single point (20 atoms, 144 k-points, spin-polarised, light settings): 16 s on 16 vCPUs (AMD EPYC).", "r²SCAN+U single point with band energies, 6 runs (10 atoms, 1,008 k-points, spin-polarised): from 13 s (bands at 10 k-points) to 32 s (bands at 620 k-points) on 16 vCPUs (AMD EPYC), summing to 2.1 min.", "Together these used 2.8 vCPU-hours."]}}